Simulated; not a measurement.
{"formula": "La2OBr3", "space_group": "C2/m", "property": "electric field gradients and quadrupole couplings", "method": {"name": "r²SCAN+rVV10", "program": "dft", "known_error": "In our tests on 74 crystals, 83 quadrupole couplings of various elements lay typically 10% from the measured ones, and within 25% four times in five, though small ones can be far off."}, "notes": ["The gradients are for atoms at rest. Vzz is the tensor's principal value of largest size. A coupling is the size of eQVzz/h, for the isotope's tabulated quadrupole moment Q (Stone, IAEA, INDC(NDS)-0833, 2021). A site's number counts its element's sites in the structure's order.", "The remaining notes are on the crystal's structure and ground state.", "The gap of a halide in r²SCAN+rVV10 is typically 25 to 35% too narrow, by our tests."], "caution": "Some of these results are doubtful; see the notes after them.", "values": {"sites": {"La1": {"Vzz_1e21_V_per_m2": -5.6, "asymmetry": 0.86, "isotope": "139La", "quadrupole_coupling_size_MHz": 27.9, "highest_NQR_line_MHz": 5.51}, "La2": {"Vzz_1e21_V_per_m2": -12.0, "asymmetry": 0.66, "isotope": "139La", "quadrupole_coupling_size_MHz": 59.8, "highest_NQR_line_MHz": 12.2}, "O": {"Vzz_1e21_V_per_m2": -0.99, "asymmetry": 0.64, "isotope": "17O", "quadrupole_coupling_size_MHz": 0.612, "highest_NQR_line_MHz": 0.172}, "Br1": {"Vzz_1e21_V_per_m2": -4.42, "asymmetry": 0.48, "Vzz_axis": "at 59° to its shortest bond (to La)", "isotope": "79Br", "quadrupole_coupling_size_MHz": 33.0, "highest_NQR_line_MHz": 17.1}, "Br2": {"Vzz_1e21_V_per_m2": 7.31, "asymmetry": 0.6, "Vzz_axis": "along a", "isotope": "79Br", "quadrupole_coupling_size_MHz": 54.6, "highest_NQR_line_MHz": 28.9}, "Br3": {"Vzz_1e21_V_per_m2": 3.49, "asymmetry": 0.71, "Vzz_axis": "at 44° to its shortest bond (to La)", "isotope": "79Br", "quadrupole_coupling_size_MHz": 26.0, "highest_NQR_line_MHz": 14.0}}}, "structure": {"cell": {"a": 16.632, "b": 4.18, "c": 10.998, "beta": 118.24}, "sites": [["La", "4i", 0.0849, 0, 0.4506], ["La", "4i", 0.3684, 0, 0.2148], ["O", "4i", 0.0799, 0, 0.6675], ["Br", "4i", 0.1591, 0, 0.0139], ["Br", "4i", 0.2659, 0, 0.3811], ["Br", "4i", 0.4477, 0, 0.7742]], "relaxed_in": "r²SCAN+rVV10", "starting_structure": "a calculated one from the Open Quantum Materials Database"}, "ground_state": {"method": "r²SCAN+rVV10", "program": "dft", "energy_above_hull_meV_per_atom": 25, "magnetic_order": "none"}, "notes_on_the_results": {"notes": ["By Löwdin's projections, Br1's p orbital along the axis of Vzz holds 1.84 electrons, and the two across it 1.79 each on average; Br2's p orbital along the axis of Vzz holds 1.74 electrons, and the two across it 1.81 each on average; Br3's p orbital along the axis of Vzz holds 1.76 electrons, and the two across it 1.79 each on average. These counts move charge from anions to cations, so they compare only between sites with like neighbours, and to about 0.03 electron. In our tests an imbalance of under 0.2 electron followed the gradient poorly.", "Where the asymmetry is near 1, Vzz's sign and axis say little.", "The remaining notes are on the crystal's structure and ground state.", "The crystal's strongest bonds, judged by their lengths, formed layers before its relaxation, and now form a three-dimensional network."]}, "run_times": {"this_property": ["r²SCAN+rVV10 single point with electric field gradients (12 atoms, 120 k-points): 23 s on 16 vCPUs (Intel Xeon).", "r²SCAN+rVV10 single point (12 atoms, 120 k-points): 15 s on 16 vCPUs (Intel Xeon).", "Together these used 10 vCPU-minutes."]}}